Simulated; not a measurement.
{"formula": "RbCaYBr6", "space_group": "P-31c", "property": "band gap", "method": {"name": "HSE06, without phonons or spin–orbit coupling, but for the values that name the coupling", "program": "dft"}, "notes": ["HSE06's band edges were sought on its k-mesh, at points where the ground state's bands lie at or near their edges, and where its own levels pointed to a narrower gap. So a place that symmetry doesn't fix is usually taken from those bands, and is only rough.", "Coordinates of k are in the reciprocal axes of the conventional cell."], "structure": {"cell": {"a": 7.393, "c": 14.17}, "sites": [["Rb", "2b", 0, 0, 0], ["Ca", "2c", "1/3", "2/3", 0.25], ["Y", "2d", "2/3", "1/3", 0.25], ["Br", "12i", 0.0087, 0.3803, 0.6347]], "relaxed_in": "r²SCAN+rVV10", "starting_structure": "a calculated one from the Alexandria database"}, "values": {"band_gap_eV": 5.8, "gap_type": "indirect, but nearly direct", "valence_top_at": "near k = (0.33, 0, 0)", "conduction_bottom_at": "M", "least_direct_gap_eV": 5.82, "least_direct_gap_at": "M", "band_gap_with_spin_orbit_eV": 5.71}, "ground_state": {"method": "r²SCAN+rVV10", "program": "dft", "energy_above_hull_meV_per_atom": 14, "band_gap_eV": 5.01, "magnetic_order": "none"}, "notes_on_the_results": {"notes": ["At their nearest, the two edges' k-points lie 0.16 Å⁻¹ apart.", "The gap with spin–orbit coupling is HSE06's, less the 0.09 eV that the coupling takes from the gap in r²SCAN on this structure."], "on_the_method": {"known_error": "In our tests on ten ionic halides to which it gave 4 to 6 eV, HSE06 was 1.1 to 2.6 eV narrower than the measured band gap."}}, "run_times": {"this_property": ["HSE06 single point with band energies (18 atoms, 12 k-points, bands at 4 k-points): 18 s on 16 vCPUs (AMD EPYC).", "r²SCAN single point, 2 runs (18 atoms): 14 s (18 k-points) and 22 s (75 k-points) on 4 vCPUs (Intel Xeon).", "r²SCAN single point with band energies, 3 runs (18 atoms, 18 k-points): from 7 s (bands at 21 k-points) to 27 s (bands at 25 k-points) on 16 vCPUs (Intel Xeon), summing to 45 s.", "r²SCAN+SOC single point with band energies (18 atoms, 18 k-points, with a search for the band edges over many further k-points): 11 s on 16 vCPUs (AMD EPYC).", "Together these used 22 vCPU-minutes.", "Of these, the runs added for a study of the band edges with spin–orbit coupling (methods run: r²SCAN, r²SCAN+SOC) used 17 vCPU-minutes.", "A calculation may also rest on runs that weren't added for it."]}}